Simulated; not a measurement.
{"formula": "CuSeS", "space_group": "P2_13", "property": "relaxed structure and formation energy", "method": {"name": "r²SCAN", "program": "dft", "known_error": "On compounds other than oxides and halides in our tests, it missed measured formation enthalpies by 0.06 eV per atom and volumes by 1.6% on average. Its competing phases and elements may have used any of our builds. Put on one zero, their energies agreed within 0.13 meV per atom in nine of ten, but about one magnetic run in fifty ended in another state."}, "notes": ["A learned potential took the relaxation's first steps, and DFT finished it. No distortion of lower symmetry was looked for, except any that an order of spins or orbitals brings, so the crystal may be unstable against one.", "The hull is built from a list of measured and predicted phases of these elements, in the same method. Most of those were relaxed by a learned potential and then loosely by DFT, which in a few left the potential's cell as it was.", "In our tests the cohesive energies of 22 transition metals missed by 0.4 eV per atom on average, and a compound carries its elements' errors in proportion.", "The states at the Fermi level are averaged over about 0.1 eV.", "The formation energy is relative to fcc Cu, trigonal Se and orthorhombic S₈.", "Our list of phases has no other structure of this formula, so none was compared.", "The relaxed crystal is itself among the listed phases, one from the Materials Project."], "values": {"formation_energy_eV_per_atom": -0.137, "energy_above_hull_meV_per_atom": 58, "cohesive_energy_eV_per_atom": 3.26, "band_gap_eV": 0.0, "states_at_fermi_level_per_eV_per_atom": 0.53, "unenhanced_sommerfeld_coefficient_mJ_per_K2_per_mol_of_atoms": 1.26, "density_g_per_cm3": 5.47, "volume_Å3_per_atom": 17.66, "magnetic_order": "none", "dimensions_of_bonding": 3, "is_polar": false, "nearest_neighbours_Å": {"Se–S": 2.18, "Cu–S": 2.45}, "neighbours": {"Cu": "3 S at 2.45 Å and 3 Se at 2.58 Å [CuS₃Se₃ octahedron, angles 85 to 97°]", "Se": "1 S at 2.18 Å and 3 Cu at 2.58 Å", "S": "1 Se at 2.18 Å and 3 Cu at 2.45 Å"}, "lowest_mixture_of_other_formulas": [{"formula": "CuS", "space_group": "R-3m", "share_of_atoms": 0.667, "formation_energy_eV_per_atom": -0.293, "structure_is_from": "our own calculations"}, {"formula": "Se", "share_of_atoms": 0.333}], "energy_above_that_mixture_meV_per_atom": 58}, "measured": ["Measured on CuSSe (phase not stated): band gap 0 eV (a metal, no gap)."], "structure": {"cell": {"a": 5.962}, "sites": [["Cu", "4a", 0.0122, 0.0122, 0.0122], ["Se", "4a", 0.3916, 0.3916, 0.3916], ["S", "4a", 0.6032, 0.6032, 0.6032]], "relaxed_in": "r²SCAN", "before_relaxation": {"source": "a calculated one from the Alexandria database", "space_group": "P2_13", "cell": {"a": 5.994}, "sites": [["Cu", "4a", 0.0128, 0.0128, 0.0128], ["Se", "4a", 0.3907, 0.3907, 0.3907], ["S", "4a", 0.6039, 0.6039, 0.6039]]}}, "notes_on_the_results": {"notes": ["Through its 3 S, Cu shares corners with 6 Cu (Cu–S–Cu 114°). That count leaves out Se.", "The CuS in the mixture lies 8 meV per atom below a measured form, which is in space group P6_3/mmc (COD 9009723).", "No lower state came from starting with parallel or opposed spins."]}, "run_times": {"relaxation_and_ground_state": ["The learned potential PET-MAD, first guess at the structure, which DFT may not use (12 atoms): 12 s on 4 vCPUs (AMD EPYC).", "r²SCAN single point, 7 runs (12 atoms): from 12 s (256 k-points, light settings) to 24 s (250 k-points, spin-polarised, light settings) on 4 vCPUs (Intel Xeon), summing to 2.3 min.", "r²SCAN single point, 5 runs (spin-polarised, light settings): from 21 s (12 atoms, 250 k-points) to 57 s (24 atoms, 128 k-points) on 16 vCPUs (Intel Xeon), summing to 3.2 min.", "r²SCAN relaxation (12 atoms, 250 k-points, 4 steps): 11 s on 16 vCPUs (Intel Xeon).", "r²SCAN single point with band energies (12 atoms, 250 k-points, bands at 69 k-points): 10 s on 16 vCPUs (Intel Xeon).", "Together these used 67 vCPU-minutes."]}}